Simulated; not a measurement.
{"material": "amorphous Nb₀.₇Ga₀.₃O₂.₂ on Si", "family": "amorphous insulators on silicon, germanium and other cubic channels", "design": {"channel": "Si", "host": "Nb", "guest": "Ga", "share": 0.3, "nitrogen": 0}, "what": "one cell of amorphous Nb₀.₇Ga₀.₃O₂.₂", "formula": "Ga9Nb21O66", "method": "Quenched from the melt with the learned potential PET-MAD, which also gave the vibrations, and relaxed with its cell in r²SCAN (our DFT code). The gap with vibrations is from one snapshot, so its difference from the gap at rest is noisy. A gap is at Γ. It passes over one filled level for every 20 anions, and up to as many empty ones that are spread over fewer than ten atoms. Our DFT code is version 0.2.0, and VASP is version 6.6.1, in our patched build r10. PET-MAD gives forces in two ways, as the gradient of its energy and by a quicker direct prediction, which needn't agree with it. This cell was quenched with the gradient, and the glasses in the method's own check against measurements with the direct forces. The optical permittivity is from r²SCAN in VASP.", "check_against_measurements": {"summary": "This method failed its check, against internal photoemission from one group on 12 channels and photoemission from seven groups on silicon. Between channels, a change in the insulator's conduction edge over the channel's valence edge was 0.68 eV off (root mean square), where 0.5 was allowed and predicting no change gives 0.70. A change of insulator was 0.69 eV off for electrons, against 0.64, and 0.87 for holes, against 0.92. Without silica, both were about twice as far off as predicting no change. Against internal photoemission, the conduction edges of insulators other than silica lay 0.5 eV too low on silicon, on average, and 0.5 eV too high on germanium. Barriers for holes were 0.7 eV too high on average, and Al₂O₃'s and HfO₂'s on silicon 0.9 to 2.3 eV too high. Nine of the alloy channels weren't compared, SiGe among them. The channel's gap, which the barrier for electrons subtracts, is unchecked, as are the density, the permittivity and the bonds.", "properties": {}}, "caveats": ["By our own rule, a cell is partly crystallised if its cations' strongest Bragg peak is over half a perfect crystal's. Glassy ones have 0.15 to 0.4 of it, and some lie between.", "The hybrid's gaps of these glasses can miss those of real films by about 2 eV either way. Silica's is 9.9 eV against a measured 8.9 (Afanas'ev and Stesmans, 2000)."], "quench_ps": 13.8, "partly_crystallised": false, "density_g_cm3": 3.973, "optical_permittivity_zz": 3.782, "gap_ev": {"r2scan": 3.642, "hse06": 4.706, "dielectric_dependent_pbe0": 5.607, "dielectric_dependent_pbe0_with_vibrations": 5.357}, "cations": {"Ga": {"anions_around": 4.222, "median_bond_angstrom": 1.851}, "Nb": {"anions_around": 5.048, "median_bond_angstrom": 1.899}}, "largest_force_left_ev_angstrom": 0.038, "structure_from_learned_potential": {"lattice_angstrom": [[11.537, 0.0, 0.0], [0.0, 11.537, 0.0], [0.0, 0.0, 11.537]], "sites_fractional": [["Nb", 0.4203, 0.2046, 0.3366], ["O", 0.1205, 0.2864, 0.8456], ["Nb", 0.9251, 0.6307, 0.808], ["O", 0.341, 0.8608, 0.4321], ["O", 0.6191, 0.6454, 0.9947], ["O", 0.7452, 0.5968, 0.4447], ["Nb", 0.4579, 0.889, 0.3298], ["Ga", 0.4776, 0.5893, 0.6425], ["Nb", 0.2253, 0.0358, 0.1591], ["Nb", 0.8144, 0.647, 0.3118], ["Nb", 0.9338, 0.816, 0.5365], ["Nb", 0.2996, 0.8116, 0.9438], ["Nb", 0.0814, 0.5624, 0.365], ["O", 0.8042, 0.0456, 0.3616], ["O", 0.6223, 0.9213, 0.1934], ["O", 0.0204, 0.8466, 0.6637], ["O", 0.904, 0.2464, 0.5669], ["O", 0.9637, 0.4642, 0.5026], ["Ga", 0.2169, 0.5285, 0.7649], ["O", 0.7219, 0.9855, 0.7257], ["O", 0.9315, 0.5452, 0.2715], ["O", 0.0164, 0.1943, 0.3632], ["O", 0.7378, 0.0145, 0.9831], ["O", 0.4775, 0.5087, 0.1306], ["O", 0.0661, 0.5698, 0.7484], ["O", 0.2707, 0.8658, 0.6435], ["Nb", 0.3034, 0.7389, 0.5471], ["O", 0.4625, 0.7102, 0.5419], ["O", 0.243, 0.7121, 0.0596], ["Nb", 0.534, 0.3493, 0.092], ["O", 0.6249, 0.4099, 0.9579], ["O", 0.816, 0.5142, 0.8343], ["O", 0.8918, 0.096, 0.1649], ["O", 0.2801, 0.3899, 0.7097], ["O", 0.7319, 0.421, 0.6255], ["Nb", 0.5766, 0.9346, 0.0327], ["O", 0.5879, 0.5884, 0.7551], ["O", 0.6716, 0.1507, 0.5624], ["O", 0.4843, 0.7407, 0.2728], ["O", 0.6023, 0.9048, 0.4319], ["Nb", 0.8019, 0.1511, 0.0484], ["O", 0.6789, 0.2356, 0.1001], ["O", 0.4932, 0.9862, 0.6284], ["O", 0.9669, 0.6913, 0.4297], ["Ga", 0.8292, 0.5287, 0.5623], ["O", 0.8729, 0.6586, 0.646], ["O", 0.1678, 0.8216, 0.8549], ["Ga", 0.1874, 0.2054, 0.7295], ["O", 0.3889, 0.9488, 0.8493], ["O", 0.9988, 0.9415, 0.4421], ["Nb", 0.1429, 0.5777, 0.0451], ["O", 0.1402, 0.2542, 0.5859], ["O", 0.1463, 0.5905, 0.2232], ["O", 0.9087, 0.2585, 0.9836], ["O", 0.416, 0.2898, 0.0274], ["O", 0.3984, 0.2435, 0.4925], ["O", 0.494, 0.0686, 0.3396], ["Nb", 0.4116, 0.3297, 0.6384], ["O", 0.0998, 0.4118, 0.079], ["O", 0.1438, 0.1619, 0.0694], ["O", 0.789, 0.881, 0.5429], ["O", 0.011, 0.6227, 0.9732], ["Nb", 0.3483, 0.998, 0.7111], ["O", 0.863, 0.7703, 0.8527], ["Nb", 0.0709, 0.2797, 0.9962], ["Nb", 0.0302, 0.3078, 0.4876], ["O", 0.1327, 0.4111, 0.387], ["O", 0.248, 0.9578, 0.0236], ["Ga", 0.7179, 0.9201, 0.3202], ["O", 0.313, 0.6192, 0.6736], ["O", 0.7471, 0.2735, 0.7932], ["Ga", 0.0652, 0.9338, 0.7949], ["O", 0.4699, 0.8055, 0.0554], ["Ga", 0.7633, 0.2615, 0.6318], ["Ga", 0.5651, 0.7114, 0.8614], ["O", 0.6344, 0.8537, 0.8848], ["O", 0.4948, 0.0585, 0.0265], ["Nb", 0.6768, 0.4178, 0.8078], ["O", 0.193, 0.6536, 0.4596], ["O", 0.6859, 0.6239, 0.2107], ["O", 0.3489, 0.9461, 0.222], ["O", 0.0902, 0.9847, 0.229], ["O", 0.1734, 0.0452, 0.7456], ["O", 0.2866, 0.1686, 0.255], ["Nb", 0.544, 0.6547, 0.1344], ["O", 0.2336, 0.5259, 0.9229], ["O", 0.9404, 0.9968, 0.8624], ["O", 0.8258, 0.8089, 0.2931], ["Nb", 0.961, 0.0492, 0.3239], ["Nb", 0.6541, 0.9935, 0.5855], ["Ga", 0.7988, 0.9197, 0.8538], ["O", 0.5138, 0.3097, 0.2574], ["O", 0.5326, 0.3433, 0.7421], ["O", 0.3468, 0.1696, 0.7088], ["O", 0.4582, 0.459, 0.5563], ["O", 0.4052, 0.7229, 0.8565]]}, "structure_after_r2scan": {"lattice_angstrom": [[11.253, 0.182, 0.038], [0.182, 11.432, -0.166], [0.038, -0.166, 11.813]], "sites_fractional": [["Nb", 0.4155, 0.2087, 0.3309], ["O", 0.1211, 0.2875, 0.8497], ["Nb", 0.9306, 0.6356, 0.8072], ["O", 0.3389, 0.8579, 0.4395], ["O", 0.6291, 0.6483, 0.9947], ["O", 0.7446, 0.603, 0.4472], ["Nb", 0.4517, 0.8889, 0.3338], ["Ga", 0.491, 0.5805, 0.6398], ["Nb", 0.2174, 0.0366, 0.162], ["Nb", 0.8148, 0.6455, 0.3153], ["Nb", 0.9368, 0.8142, 0.5398], ["Nb", 0.2949, 0.8135, 0.9464], ["Nb", 0.0897, 0.557, 0.3612], ["O", 0.798, 0.0473, 0.3685], ["O", 0.6254, 0.9154, 0.1888], ["O", 0.017, 0.8588, 0.6658], ["O", 0.8964, 0.2455, 0.545], ["O", 0.9682, 0.4644, 0.5036], ["Ga", 0.23, 0.5302, 0.7675], ["O", 0.7209, 0.9884, 0.7231], ["O", 0.9346, 0.5375, 0.2756], ["O", 0.025, 0.1832, 0.3623], ["O", 0.7272, 0.0165, 0.9849], ["O", 0.475, 0.5165, 0.1208], ["O", 0.0763, 0.5756, 0.7478], ["O", 0.2725, 0.8577, 0.649], ["Nb", 0.3113, 0.7314, 0.5473], ["O", 0.4744, 0.6999, 0.54], ["O", 0.2344, 0.7193, 0.0602], ["Nb", 0.5301, 0.3517, 0.0859], ["O", 0.6286, 0.4057, 0.955], ["O", 0.8229, 0.5186, 0.8316], ["O", 0.8824, 0.0891, 0.1724], ["O", 0.2853, 0.3842, 0.7107], ["O", 0.7305, 0.4293, 0.6244], ["Nb", 0.57, 0.9376, 0.0372], ["O", 0.593, 0.5852, 0.7586], ["O", 0.6568, 0.1557, 0.5678], ["O", 0.484, 0.7418, 0.2701], ["O", 0.5981, 0.9083, 0.429], ["Nb", 0.8036, 0.1463, 0.0527], ["O", 0.6758, 0.2352, 0.1007], ["O", 0.4924, 0.9746, 0.6308], ["O", 0.9716, 0.6884, 0.4299], ["Ga", 0.8296, 0.5342, 0.5625], ["O", 0.8777, 0.6633, 0.6464], ["O", 0.161, 0.8302, 0.8588], ["Ga", 0.1922, 0.2148, 0.7284], ["O", 0.389, 0.9463, 0.8523], ["O", 0.9989, 0.9364, 0.444], ["Nb", 0.1451, 0.5791, 0.0436], ["O", 0.1358, 0.2551, 0.589], ["O", 0.1521, 0.5892, 0.2236], ["O", 0.9039, 0.261, 0.9927], ["O", 0.4115, 0.2969, 0.0172], ["O", 0.3971, 0.2415, 0.4868], ["O", 0.492, 0.069, 0.3277], ["Nb", 0.421, 0.3196, 0.6351], ["O", 0.0998, 0.416, 0.0771], ["O", 0.1357, 0.1625, 0.0729], ["O", 0.7857, 0.8772, 0.54], ["O", 0.0124, 0.6241, 0.969], ["Nb", 0.3449, 0.9913, 0.7168], ["O", 0.8674, 0.7795, 0.8501], ["Nb", 0.0689, 0.2821, 0.9965], ["Nb", 0.0327, 0.3062, 0.4832], ["O", 0.138, 0.4011, 0.3798], ["O", 0.2519, 0.9622, 0.0271], ["Ga", 0.7142, 0.9232, 0.3177], ["O", 0.3234, 0.6156, 0.673], ["O", 0.7638, 0.2776, 0.7805], ["Ga", 0.0585, 0.9448, 0.7978], ["O", 0.4652, 0.8066, 0.0564], ["Ga", 0.7593, 0.2668, 0.6221], ["Ga", 0.5667, 0.7102, 0.8653], ["O", 0.6289, 0.8561, 0.8844], ["O", 0.4804, 0.0618, 0.0459], ["Nb", 0.684, 0.4191, 0.8093], ["O", 0.2027, 0.6444, 0.4606], ["O", 0.6891, 0.6186, 0.2111], ["O", 0.3373, 0.943, 0.2309], ["O", 0.0827, 0.975, 0.2245], ["O", 0.1712, 0.0518, 0.7491], ["O", 0.2773, 0.1697, 0.2566], ["Nb", 0.5485, 0.6582, 0.1308], ["O", 0.24, 0.5269, 0.923], ["O", 0.9304, 0.0095, 0.8706], ["O", 0.8275, 0.8074, 0.2941], ["Nb", 0.9591, 0.0418, 0.3285], ["Nb", 0.6517, 0.9948, 0.5863], ["Ga", 0.7892, 0.9259, 0.854], ["O", 0.4996, 0.3139, 0.2465], ["O", 0.5417, 0.3409, 0.7385], ["O", 0.3523, 0.1641, 0.7027], ["O", 0.4661, 0.4484, 0.5563], ["O", 0.4026, 0.7157, 0.8628]]}, "run_times": ["r²SCAN and HSE06 on the channel's crystal in our DFT code (8 atoms): 26 s on 16 vCPUs (Intel Xeon).", "melt and quench of the insulator on the channel with PET-MAD, 10 runs (219 atoms): 1,063 to 1,536 s each on 16 vCPUs (AMD EPYC).", "r²SCAN relaxation of the stack in our DFT code, 10 runs (219 atoms): 153 to 436 s each on 16 vCPUs (AMD EPYC, Intel Xeon).", "melt, quench and vibrations of the glass with PET-MAD, on its energy's gradient, 6 runs (96 atoms): 2,752 to 3,851 s each on 4 vCPUs (AMD EPYC).", "r²SCAN relaxation of the glass in our DFT code, 6 runs (96 atoms): 265 to 511 s each on 16 vCPUs (AMD EPYC, Intel Xeon).", "levels of the glass in our DFT code, once with HSE06 and twice with dielectric-dependent PBE0, 6 runs (96 atoms): 219 to 390 s each on 16 vCPUs (AMD EPYC, Intel Xeon)."]}